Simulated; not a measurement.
{"formula": "CoSi2", "space_group": "Fm-3m", "property": "Raman spectrum", "method": {"name": "harmonic modes at Γ, from force constants by perturbation theory in r²SCAN", "program": "The DFT code, with our own scripts for the modes and their symmetries", "known_error": "In our tests on 8 metals, half of 23 measured Raman lines were met within 2.1%, but three were 13 to 15% off."}, "notes": ["The lines' areas aren't calculated.", "The k-points can move a metal's low modes far: in our tests a denser mesh raised one by half in one metal, and made a large imaginary one real in another."], "caution": "Some of these results are doubtful; see the notes after them.", "structure": {"cell": {"a": 5.315}, "sites": [["Co", "4a", 0, 0, 0], ["Si", "8c", 0.25, 0.25, 0.25]], "relaxed_in": "r²SCAN", "starting_structure": "a measured one from the Crystallography Open Database"}, "values": {"lines_allowed_by_symmetry": 1, "strongest_line_cm-1": 345, "strongest_line_percent_of_area": null, "strongest_line_efficiency_1e-9_per_cm_per_sr": null, "total_efficiency_1e-9_per_cm_per_sr": null, "lines": [{"frequency_cm-1": 345, "symmetry": "T2g", "kinetic_energy_and_motion": "Si 100%"}], "optical_modes_by_where_symmetry_allows_them": {"Raman": "T2g", "infrared": "T1u"}}, "ground_state": {"method": "r²SCAN", "program": "dft", "energy_above_hull_meV_per_atom": 0, "magnetic_order": "none"}, "notes_on_the_results": {"notes": ["In r²SCAN the crystal has no gap, so any laser would be in resonance.", "A separate calculation of its harmonic spectrum, by frozen waves, found no imaginary mode at its own wavevectors."]}, "run_times": {"this_property": ["r²SCAN DFPT Γ-point phonons with their ground state (3 atoms, 5,488 k-points): 26 s on 16 vCPUs (AMD EPYC)."]}}